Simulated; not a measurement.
{"material": "amorphous SiO₂/largely crystalline HfO₂ with an oxide layer of 75% Lu and 25% Dy", "family": "dipole layers between amorphous silica and largely crystalline hafnia", "design": {"dopant": "Dy", "codopant": "Lu", "share": 75}, "added_cations_1e14_per_cm2": {"Dy": 1.81, "Lu": 5.44}, "method": "Learned potentials made this structure. NEP89 quenched the two films, and PET-MAD relaxed them, and then, with every mass set to 25 u, melted the middle of the stack at 5000 K, held it at 3200 K for 4.5 ps, cooled it to 1400 K in 9 ps and then to 100 K, and relaxed it. r²SCAN in our DFT code at 500 eV (PAW, Γ point, dipole correction) then relaxed it for up to 12 steps, towards 0.12 eV/Å. Atoms tagged 0 stayed where the potentials put them, and those tagged 2 moved as one body. The undoped stacks' and crystalline oxides' values were calculated beforehand in our DFT code, with the same PAW files. A threshold shift is the vacuum step of a blank, which is the same stack with a layer of HfO₂, less this stack's. The learned potential is poor for open 4f shells, so it melted Y in place of Dy, and only the DFT relaxation tells the two apart. There Dy is trivalent, with its 4f electrons held in the core, so their levels are left out of the gap.", "check_against_measurements": "This method missed its check: for six elements, differences between mean shifts were 0.32 V off, where 0.25 was allowed and predicting no change gives 0.44. That supports a large change's direction, and not its size. The other quantities are unchecked. Measured with Dy alone, in other stacks: about −0.25 V from a 1 nm cap, of which an unknown share reached the interface (Van Elshocht et al., Journal of Vacuum Science and Technology B 27, 209, 2009). No measured shift was compared for Lu.", "limits": "There is no silicon channel, gate metal or fixed charge, and the layer was put at the interface by hand. The potentials have no explicit long-range electrostatics. PET-MAD's energies favour large dipoles more than r²SCAN's do, so it probably exaggerates differences between layers. The slab's free faces can set its gap. The melt's height is fixed by an assumed volume for each oxide, which the added thickness mostly repeats.", "note": "This is one small glass. Its step scatters from glass to glass by 0.6 to 1.2 V, depending on the layer, so only the mean of many is a prediction. A state's shares are as our DFT code divides it among the atoms, and another division would give other shares.", "caution": "Some of these results are doubtful; see the notes after them.", "zero_of_the_shifts": "The blank only adds HfO₂ to HfO₂, which should shift nothing, yet its vacuum step lies 0.26 ± 0.05 V from that of the stack with no layer, for an unknown cause. So the zero of these shifts is unsure by about that much, and those from the blank were mostly more negative than the measured ones.", "threshold_shift_of_all_cells_V": {"mean": -0.384, "standard_error": 0.072, "cells": 127, "mean_from_the_stack_with_no_layer": -0.117}, "r2SCAN": {"vacuum_step_hafnia_less_silica_eV": -0.829, "slab_gap_eV": 4.144, "highest_filled_state_shares": {"O": 0.95, "Si": 0.0, "Hf": 0.05, "Lu": 0.0, "Dy": 0.0}, "lowest_empty_state_shares": {"O": 0.53, "Si": 0.03, "Hf": 0.29, "Lu": 0.14, "Dy": 0.0}, "threshold_shift_V": -0.831, "largest_force_left_eV_per_angstrom": 0.09, "dopants": {"Dy": {"effective_coordination_number": 6.21, "oxygen_bond_angstrom": 2.298, "share_of_its_oxygens_on_Si": 0.0, "share_of_its_oxygens_on_Hf": 1.0}, "Lu": {"effective_coordination_number": 5.36, "oxygen_bond_angstrom": 2.219, "share_of_its_oxygens_on_Si": 0.55, "share_of_its_oxygens_on_Hf": 0.71}}, "Si_O_Si_bridges": 39, "oxygens_on_one_Si": 18, "O_O_bonds": 0}, "structure_from_the_learned_potentials": {"cell_angstrom": [10.5, 10.5, 29.0], "elements": "O O O O O O Si O O O O Si O Si O O O O O O Si Si O O O Si O O Si Si O O Si O O O Si Si O O O Si O Si O Si O O O O O Si Si Si O O Si Si O Si O Si O Si O O O Si O O O Si O Hf Hf O O Hf O Hf Hf O O Hf O O Hf O O O O O Hf Hf Hf O O O O O O Hf O Hf O O O Hf O Hf O Hf Hf Hf O O Hf O O O O O O Hf O O O O O O O O Hf O O O Hf Hf O O Hf Hf O O Lu O O O Dy O Dy Lu O O Lu O Lu O O O O O Lu Lu", "tags": "01110010100100101010101110010100001011001011010001100111001001001101110112221122112222222111111122212222122211122111112121111222112112212122211111111111111111111111", "positions_angstrom": [[5.513, 0.102, 5.503], [10.056, 0.834, 10.037], [10.138, 5.85, 12.182], [5.855, 7.126, 10.603], [1.048, 9.253, 6.266], [4.401, 6.578, 8.391], [4.333, 3.562, 9.619], [0.268, 1.223, 5.462], [8.461, 5.782, 14.189], [9.171, 1.807, 7.448], [7.974, 6.078, 5.334], [5.697, 1.503, 15.719], [6.774, 4.021, 6.312], [9.333, 6.546, 8.075], [7.008, 1.99, 12.176], [2.059, 8.61, 8.58], [8.183, 9.686, 12.48], [5.366, 3.629, 8.394], [9.594, 6.512, 9.68], [2.837, 3.448, 8.953], [4.956, 7.751, 9.359], [8.251, 4.642, 6.112], [4.35, 4.919, 10.501], [6.645, 4.957, 11.89], [5.802, 0.08, 14.838], [6.03, 10.327, 8.517], [4.247, 4.987, 6.349], [6.426, 0.372, 9.986], [10.263, 1.562, 8.6], [2.206, 8.672, 10.17], [8.074, 7.434, 7.521], [4.642, 2.486, 6.095], [9.298, 1.867, 5.828], [9.106, 3.44, 5.39], [10.272, 8.415, 14.104], [2.879, 0.58, 6.002], [5.825, 1.299, 11.249], [9.802, 5.071, 13.572], [4.71, 0.629, 7.976], [7.489, 8.835, 5.407], [1.81, 7.957, 16.335], [4.408, 0.924, 6.386], [1.275, 7.534, 10.86], [0.863, 0.844, 11.102], [7.22, 0.104, 7.464], [5.371, 5.746, 11.421], [5.75, 8.758, 8.28], [9.016, 5.047, 7.502], [2.831, 7.26, 6.446], [1.591, 2.304, 10.946], [1.861, 10.128, 10.743], [1.318, 0.357, 6.382], [1.547, 7.996, 7.173], [1.464, 3.481, 9.82], [4.485, 6.169, 12.744], [1.242, 4.977, 10.362], [7.268, 7.373, 6.087], [4.265, 6.544, 6.769], [4.589, 8.179, 14.243], [5.257, 3.793, 6.781], [1.049, 0.831, 7.919], [4.668, 6.57, 14.3], [5.643, 7.14, 6.127], [7.098, 10.354, 5.852], [4.804, 2.384, 10.614], [3.821, 8.456, 10.305], [0.276, 7.023, 7.455], [8.834, 9.051, 13.823], [5.993, 5.735, 14.867], [0.195, 3.101, 8.921], [8.124, 0.929, 5.19], [0.296, 6.227, 10.768], [4.121, 4.039, 18.102], [0.369, 1.808, 23.38], [0.37, 7.063, 23.378], [5.622, 2.961, 23.801], [9.131, 9.805, 20.143], [7.795, 6.132, 16.159], [9.123, 8.212, 23.802], [9.12, 9.648, 22.274], [7.402, 9.764, 16.16], [2.105, 9.874, 20.154], [2.114, 8.21, 23.804], [7.369, 7.064, 23.383], [7.369, 0.559, 21.793], [3.869, 0.558, 21.791], [2.12, 4.397, 22.281], [5.62, 8.212, 23.81], [9.12, 5.77, 23.751], [0.236, 4.259, 17.74], [8.154, 4.146, 16.146], [7.115, 1.346, 16.502], [9.341, 2.96, 17.221], [5.601, 8.506, 18.682], [7.378, 0.783, 19.672], [3.892, 9.579, 18.034], [7.373, 3.285, 21.986], [3.869, 5.81, 21.796], [0.372, 5.801, 21.798], [9.212, 3.521, 13.303], [0.371, 3.276, 21.989], [3.869, 7.061, 23.382], [5.616, 0.521, 23.748], [2.118, 9.646, 22.273], [2.098, 6.04, 18.353], [0.369, 8.525, 21.979], [2.122, 5.768, 23.752], [5.621, 4.401, 22.277], [3.665, 5.996, 15.456], [7.339, 5.568, 19.495], [2.013, 0.051, 15.593], [5.619, 9.649, 22.278], [9.123, 4.399, 22.28], [9.088, 8.32, 18.648], [7.461, 9.823, 18.201], [4.231, 7.202, 19.228], [3.758, 5.284, 19.571], [4.275, 1.261, 16.476], [2.117, 2.958, 23.809], [8.765, 6.211, 17.956], [3.87, 3.284, 21.992], [0.152, 7.362, 19.448], [2.038, 4.411, 20.228], [0.395, 5.375, 19.485], [5.668, 9.875, 20.14], [9.118, 0.518, 23.746], [3.87, 8.532, 21.993], [0.369, 0.552, 21.794], [5.636, 3.007, 15.077], [2.045, 1.623, 18.488], [7.368, 5.811, 21.798], [8.948, 8.345, 16.571], [0.441, 9.276, 15.857], [9.12, 2.96, 23.806], [5.618, 5.77, 23.751], [7.255, 7.54, 19.477], [7.37, 1.815, 23.375], [2.117, 1.884, 16.55], [7.369, 8.532, 21.992], [2.118, 0.516, 23.745], [3.868, 1.811, 23.377], [4.777, 4.459, 16.347], [5.655, 4.722, 20.165], [5.869, 1.869, 19.321], [1.653, 5.49, 16.254], [2.806, 3.64, 15.928], [5.884, 8.48, 16.662], [0.241, 9.619, 17.92], [3.94, 0.873, 19.512], [5.039, 0.237, 12.152], [2.133, 8.248, 18.65], [8.921, 1.355, 13.028], [8.947, 10.454, 14.812], [0.275, 0.718, 12.561], [0.389, 0.588, 19.577], [9.014, 1.834, 18.888], [7.113, 4.052, 13.628], [0.467, 5.142, 14.64], [9.045, 4.628, 20.09], [7.49, 8.345, 14.478], [6.277, 5.535, 17.485], [0.123, 1.912, 16.226], [3.936, 9.514, 15.886], [6.018, 9.153, 12.899]]}, "structure_after_r2SCAN": {"cell_angstrom": [10.5, 10.5, 29.0], "elements": "O O O O O O Si O O O O Si O Si O O O O O O Si Si O O O Si O O Si Si O O Si O O O Si Si O O O Si O Si O Si O O O O O Si Si Si O O Si Si O Si O Si O Si O O O Si O O O Si O Hf Hf O O Hf O Hf Hf O O Hf O O Hf O O O O O Hf Hf Hf O O O O O O Hf O Hf O O O Hf O Hf O Hf Hf Hf O O Hf O O O O O O Hf O O O O O O O O Hf O O O Hf Hf O O Hf Hf O O Lu O O O Dy O Dy Lu O O Lu O Lu O O O O O Lu Lu", "tags": "01110010100100101010101110010100001011001011010001100111001001001101110112221122112222222111111122212222122211122111112121111222112112212122211111111111111111111111", "positions_angstrom": [[5.513, 0.102, 5.503], [10.036, 0.824, 10.025], [10.018, 5.759, 12.098], [5.808, 7.15, 10.646], [1.048, 9.253, 6.266], [4.401, 6.578, 8.391], [4.324, 3.541, 9.598], [0.268, 1.223, 5.462], [8.304, 5.633, 14.107], [9.171, 1.807, 7.448], [7.974, 6.078, 5.334], [5.408, 1.251, 15.499], [6.774, 4.021, 6.312], [9.333, 6.546, 8.075], [6.87, 1.916, 12.235], [2.059, 8.61, 8.58], [7.989, 9.64, 12.293], [5.366, 3.629, 8.394], [9.577, 6.524, 9.669], [2.837, 3.448, 8.953], [4.936, 7.756, 9.354], [8.251, 4.642, 6.112], [4.336, 4.931, 10.402], [6.629, 4.898, 11.804], [5.497, -0.181, 14.646], [6.03, 10.327, 8.517], [4.247, 4.987, 6.349], [6.409, 0.362, 9.989], [10.263, 1.562, 8.6], [2.167, 8.657, 10.177], [8.074, 7.434, 7.521], [4.642, 2.486, 6.095], [9.298, 1.867, 5.828], [9.106, 3.44, 5.39], [9.979, 8.176, 13.843], [2.879, 0.58, 6.002], [5.737, 1.246, 11.247], [9.632, 4.94, 13.447], [4.71, 0.629, 7.976], [7.489, 8.835, 5.407], [1.464, 7.628, 16.141], [4.408, 0.924, 6.386], [1.249, 7.508, 10.866], [0.821, 0.835, 11.108], [7.22, 0.104, 7.464], [5.348, 5.685, 11.372], [5.75, 8.758, 8.28], [9.016, 5.047, 7.502], [2.831, 7.26, 6.446], [1.573, 2.282, 10.94], [1.812, 10.101, 10.767], [1.318, 0.357, 6.382], [1.547, 7.996, 7.173], [1.462, 3.47, 9.821], [4.37, 5.974, 12.646], [1.236, 4.972, 10.344], [7.268, 7.373, 6.087], [4.265, 6.544, 6.769], [4.321, 7.994, 14.041], [5.257, 3.793, 6.781], [1.049, 0.831, 7.919], [4.485, 6.399, 14.2], [5.643, 7.14, 6.127], [7.098, 10.354, 5.852], [4.77, 2.377, 10.61], [3.797, 8.451, 10.318], [0.276, 7.023, 7.455], [8.556, 8.852, 13.584], [5.8, 5.544, 14.75], [0.197, 3.096, 8.915], [8.124, 0.929, 5.19], [0.265, 6.199, 10.756], [3.76, 3.844, 17.879], [-0.012, 1.503, 23.156], [-0.011, 6.758, 23.154], [5.241, 2.656, 23.578], [8.761, 9.502, 19.921], [7.577, 5.883, 16.029], [8.742, 7.908, 23.579], [8.739, 9.343, 22.05], [7.063, 9.467, 15.928], [1.741, 9.592, 19.924], [1.733, 7.906, 23.58], [6.988, 6.76, 23.159], [6.988, 0.254, 21.57], [3.488, 0.254, 21.568], [1.739, 4.092, 22.058], [5.239, 7.908, 23.587], [8.739, 5.466, 23.528], [-0.041, 3.944, 17.535], [7.88, 3.86, 15.913], [6.824, 1.065, 16.284], [9.053, 2.68, 16.991], [5.262, 8.207, 18.446], [7.022, 0.48, 19.436], [3.568, 9.307, 17.801], [6.992, 2.98, 21.763], [3.488, 5.505, 21.572], [-0.008, 5.497, 21.575], [9.049, 3.405, 13.151], [-0.01, 2.971, 21.765], [3.488, 6.756, 23.159], [5.236, 0.216, 23.524], [1.737, 9.341, 22.049], [1.733, 5.795, 18.211], [-0.012, 8.221, 21.756], [1.741, 5.464, 23.529], [5.24, 4.097, 22.053], [3.461, 5.789, 15.317], [6.978, 5.247, 19.308], [1.673, -0.249, 15.396], [5.238, 9.344, 22.055], [8.742, 4.094, 22.056], [8.743, 8.013, 18.442], [7.117, 9.525, 17.961], [3.881, 6.93, 19.005], [3.376, 5.024, 19.39], [3.956, 1.009, 16.219], [1.736, 2.653, 23.586], [8.549, 5.876, 17.841], [3.489, 2.979, 21.768], [-0.178, 7.125, 19.266], [1.649, 4.124, 20.009], [-0.001, 5.12, 19.269], [5.31, 9.571, 19.913], [8.737, 0.213, 23.523], [3.489, 8.228, 21.77], [-0.012, 0.247, 21.571], [5.377, 2.767, 14.89], [1.678, 1.299, 18.189], [6.987, 5.506, 21.575], [8.528, 7.933, 16.346], [0.138, 8.966, 15.63], [8.739, 2.656, 23.583], [5.237, 5.466, 23.527], [6.908, 7.229, 19.229], [6.989, 1.51, 23.152], [1.792, 1.636, 16.269], [6.988, 8.228, 21.768], [1.737, 0.211, 23.521], [3.488, 1.506, 23.154], [4.529, 4.204, 16.169], [5.278, 4.427, 19.959], [5.509, 1.542, 19.044], [1.456, 5.211, 16.121], [2.565, 3.37, 15.684], [5.56, 8.163, 16.427], [-0.161, 9.326, 17.658], [3.57, 0.553, 19.289], [4.878, 0.169, 12.047], [1.791, 7.98, 18.413], [8.816, 1.21, 13.054], [8.716, 10.149, 14.712], [0.208, 0.704, 12.56], [0.017, 0.295, 19.339], [8.686, 1.507, 18.634], [6.941, 3.857, 13.538], [0.311, 4.966, 14.49], [8.679, 4.288, 19.891], [7.172, 8.165, 14.146], [6.04, 5.211, 17.336], [-0.205, 1.725, 15.856], [3.634, 9.303, 15.655], [5.742, 8.933, 12.6]]}, "notes_on_the_results": {"known_limit": "Where our DFT code holds a lanthanide's 4f shell in the core, it uses pslibrary's PAW files with an added f projector. That projector was set by agreement with VASP, so a repeat in VASP isn't wholly independent. "}, "run_times": ["melt and quench of 2 cells with the learned potential PET-MAD, 64 runs (164 atoms): 2,667 to 5,602 s each on 4 vCPUs (AMD EPYC, Intel Xeon).", "r²SCAN relaxation in our DFT code, 127 runs (164 atoms): 112 to 2,844 s each on 16 vCPUs (AMD EPYC, Intel Xeon).", "HSE06 single point in our DFT code, 4 runs (164 atoms): 563 to 2,771 s each on 16 vCPUs (AMD EPYC, Intel Xeon)."]}